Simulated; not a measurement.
{"formula": "YMn2GeN", "space_group": "Cmcm", "property": "Bader charges", "method": {"name": "r²SCAN, with Bader's analysis of the density", "program": "our DFT code", "known_error": "In our tests on over 100 crystals, our DFT code's and VASP's mean charges of an element differed by 0.01 e in the median, and by about 0.3 e at most, in perchlorates, where our DFT code's match a calculation with all the electrons."}, "notes": ["A Bader charge is not an oxidation state: in a salt it's usually smaller, and in an alloy it also counts how the atoms share the space.", "Our own script averages the atoms' charges, and gives any maximum of the density on a bond between two like atoms of a non-metal or metalloid to those atoms.", "Electrons between the atoms, as in an electride, count as an atom's unless the density has a maximum there.", "The remaining notes are on the crystal's structure and ground state.", "r²SCAN can give a metal moments that are too large, or that the real one lacks, and can choose the wrong order."], "structure": {"cell": {"a": 3.611, "b": 11.327, "c": 7.35}, "sites": [["Y", "4c", 0, 0.4654, 0.25], ["Mn", "8f", 0, 0.1622, 0.0506], ["Ge", "4c", 0, 0.7379, 0.25], ["N", "4a", 0, 0, 0]], "relaxed_in": "r²SCAN", "starting_structure": "a calculated one from the Alexandria database"}, "values": {"mean_charges_e": {"Y": 1.86, "Mn": 0.57, "Ge": -1.24, "N": -1.76}, "mean_basin_volumes_Å3": {"Y": 14.5, "Mn": 12.7, "Ge": 21.0, "N": 14.3}}, "ground_state": {"method": "r²SCAN", "program": "our DFT code", "energy_above_hull_meV_per_atom": 37, "magnetic_order": "antiferromagnetic"}, "run_times": {"this_property": ["Our DFT code, r²SCAN single point with Bader charges (10 atoms, 600 k-points, spin-polarised): 51 s on 16 vCPUs (AMD EPYC)."]}}